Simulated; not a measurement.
{"series": "The ions of RhH₃₋ₙ(OAc)ₙ, in the gas", "what_changes": "the number of H ligands that OAc replaces, n", "about": "These values are gathered from the members' own records, and the series may have further members that aren't given here. A pair of members is compared in the methods that have both. The methods disagree on it if two put it in opposite orders, each by more than any stated margin, and it's otherwise too close to tell if one is within that margin. Signs are counted likewise. A percentage is null where the mean size is within the margin. Agreement between methods doesn't show that they're right.", "quantities": [{"quantity": "the vertical ionisation energy, in eV", "methods_and_checks": ["Single points in PySCF, in a triple-zeta basis with diffuse functions (quadruple zeta for CCSD(T)), on ωB97X-D3(BJ) structures, with a shared spin–orbit shift and, unless the value is vertical, zero-point energy. A member may never have been made. The check that follows covers only the members that are marked as within it. On 24 measured vertical ionisation energies of transition metals' compounds (d⁰ and d¹⁰ halides and oxides, metallocenes and two carbonyls), ωB97M-V is off by a mean of 0.22 eV (2.3%), which passes the limit of 5% that was set beforehand, as do its trends."], "members": [{"member": "RhH3", "ωB97M-V": 9.34, "PBE0-D3(BJ)": 9.34, "r²SCAN-D4": 9.39, "B2GP-PLYP-D3(BJ)": 9.44, "CCSD(T)": 9.44}, {"member": "RhH(OAc)2", "ωB97M-V": 9.28, "PBE0-D3(BJ)": 8.98, "r²SCAN-D4": 8.66, "B2GP-PLYP-D3(BJ)": 9.12}, {"member": "Rh(OAc)3", "note": "ωB97M-V lies 0.41 eV outside the other functionals' range for this value, so the main value is unsure. In smaller compounds of transition metals where it did so, CCSD(T) usually lay towards the others.", "ωB97M-V": 9.16, "PBE0-D3(BJ)": 8.73, "r²SCAN-D4": 8.33, "B2GP-PLYP-D3(BJ)": 8.75}], "agreement": {"margin": 0.05, "all methods": {"on_each_member's_sign": {"agree": 3, "disagree": 0}, "on_each_pair's_order": {"agree": 3, "disagree": 0}}, "PBE0-D3(BJ) against ωB97M-V": {"on_each_member's_sign": {"agree": 3, "disagree": 0}, "on_each_pair's_order": {"agree": 3, "disagree": 0}, "mean_difference": -0.243, "mean_absolute_difference_as_percent_of_the_mean_size": 2.6, "mean_absolute_difference_in_changes_between_members_as_percent_of_their_mean_size": 238.9}, "r²SCAN-D4 against ωB97M-V": {"on_each_member's_sign": {"agree": 3, "disagree": 0}, "on_each_pair's_order": {"agree": 3, "disagree": 0}, "mean_difference": -0.467, "mean_absolute_difference_as_percent_of_the_mean_size": 5.4, "mean_absolute_difference_in_changes_between_members_as_percent_of_their_mean_size": 488.9}, "B2GP-PLYP-D3(BJ) against ωB97M-V": {"on_each_member's_sign": {"agree": 3, "disagree": 0}, "on_each_pair's_order": {"agree": 3, "disagree": 0}, "mean_difference": -0.157, "mean_absolute_difference_as_percent_of_the_mean_size": 2.4, "mean_absolute_difference_in_changes_between_members_as_percent_of_their_mean_size": 283.3}}}, {"quantity": "the adiabatic ionisation energy, in eV", "methods_and_checks": ["Single points in PySCF, in a triple-zeta basis with diffuse functions (quadruple zeta for CCSD(T)), on ωB97X-D3(BJ) structures, with a shared spin–orbit shift and, unless the value is vertical, zero-point energy. A member may never have been made. Each ion has the lowest form that any start reached. Other isomers weren't searched for, and may lie lower. The check that follows covers only the members that are marked as within it. On 23 measured adiabatic ionisation energies of transition metals' compounds (small oxides, carbonyls, Cp compounds and three monofluorides), ωB97M-V is off by a mean of 0.22 eV (2.9%), which passes the limit of 5% that was set beforehand, as do its trends."], "members": [{"member": "RhH3", "note": "RhH3⁺ has 1 new H–H contact at a bonding distance (0.85 Å). So this value isn't comparable with an intact ion's.", "ωB97M-V": 8.38, "PBE0-D3(BJ)": 8.48, "r²SCAN-D4": 8.72, "B2GP-PLYP-D3(BJ)": 8.6, "CCSD(T)": 8.6}, {"member": "RhH(OAc)2", "ωB97M-V": 8.98, "PBE0-D3(BJ)": 8.68, "r²SCAN-D4": 8.44, "B2GP-PLYP-D3(BJ)": 8.83}, {"member": "Rh(OAc)3", "note": "ωB97M-V lies 0.34 eV outside the other functionals' range for this value, so the main value is unsure. In smaller compounds of transition metals where it did so, CCSD(T) usually lay towards the others.", "ωB97M-V": 8.96, "PBE0-D3(BJ)": 8.55, "r²SCAN-D4": 8.22, "B2GP-PLYP-D3(BJ)": 8.61}], "agreement": {"margin": 0.05, "all methods": {"on_each_member's_sign": {"agree": 3, "disagree": 0}, "on_each_pair's_order": {"agree": 0, "disagree": 2, "too_close_to_tell": 1}}, "PBE0-D3(BJ) against ωB97M-V": {"on_each_member's_sign": {"agree": 3, "disagree": 0}, "on_each_pair's_order": {"agree": 2, "disagree": 0, "too_close_to_tell": 1}, "mean_difference": -0.203, "mean_absolute_difference_as_percent_of_the_mean_size": 3.1, "mean_absolute_difference_in_changes_between_members_as_percent_of_their_mean_size": 85.0}, "r²SCAN-D4 against ωB97M-V": {"on_each_member's_sign": {"agree": 3, "disagree": 0}, "on_each_pair's_order": {"agree": 0, "disagree": 2, "too_close_to_tell": 1}, "mean_difference": -0.313, "mean_absolute_difference_as_percent_of_the_mean_size": 6.2, "mean_absolute_difference_in_changes_between_members_as_percent_of_their_mean_size": 180.0}, "B2GP-PLYP-D3(BJ) against ωB97M-V": {"on_each_member's_sign": {"agree": 3, "disagree": 0}, "on_each_pair's_order": {"agree": 1, "disagree": 0, "too_close_to_tell": 2}, "mean_difference": -0.0933, "mean_absolute_difference_as_percent_of_the_mean_size": 2.7, "mean_absolute_difference_in_changes_between_members_as_percent_of_their_mean_size": 95.0}}}, {"quantity": "the adiabatic electron affinity, in eV", "methods_and_checks": ["Single points in PySCF, in a triple-zeta basis with diffuse functions (quadruple zeta for CCSD(T)), on ωB97X-D3(BJ) structures, with a shared spin–orbit shift and, unless the value is vertical, zero-point energy. A member may never have been made. Each ion has the lowest form that any start reached. Other isomers weren't searched for, and may lie lower. The check that follows covers only the members that are marked as within it. On 36 measured adiabatic electron affinities of transition metals' compounds (mostly oxides and carbonyls, with only two halides), ωB97M-V is off by a mean of 0.20 eV (9.8%), which passes the limit of 12% that was set beforehand, as do its trends."], "members": [{"member": "RhH3", "ωB97M-V": 0.56, "PBE0-D3(BJ)": 0.5, "r²SCAN-D4": 0.45, "B2GP-PLYP-D3(BJ)": 0.32, "CCSD(T)": 0.4}, {"member": "RhH(OAc)2", "ωB97M-V": 1.64, "PBE0-D3(BJ)": 1.54, "r²SCAN-D4": 1.41, "B2GP-PLYP-D3(BJ)": 1.58}, {"member": "Rh(OAc)3", "ωB97M-V": 2.04, "PBE0-D3(BJ)": 1.88, "r²SCAN-D4": 1.65, "B2GP-PLYP-D3(BJ)": 1.93}], "agreement": {"margin": 0.05, "all methods": {"on_each_member's_sign": {"agree": 3, "disagree": 0}, "on_each_pair's_order": {"agree": 3, "disagree": 0}}, "PBE0-D3(BJ) against ωB97M-V": {"on_each_member's_sign": {"agree": 3, "disagree": 0}, "on_each_pair's_order": {"agree": 3, "disagree": 0}, "mean_difference": -0.107, "mean_absolute_difference_as_percent_of_the_mean_size": 7.5, "mean_absolute_difference_in_changes_between_members_as_percent_of_their_mean_size": 6.8}, "r²SCAN-D4 against ωB97M-V": {"on_each_member's_sign": {"agree": 3, "disagree": 0}, "on_each_pair's_order": {"agree": 3, "disagree": 0}, "mean_difference": -0.243, "mean_absolute_difference_as_percent_of_the_mean_size": 17.2, "mean_absolute_difference_in_changes_between_members_as_percent_of_their_mean_size": 18.9}, "B2GP-PLYP-D3(BJ) against ωB97M-V": {"on_each_member's_sign": {"agree": 3, "disagree": 0}, "on_each_pair's_order": {"agree": 3, "disagree": 0}, "mean_difference": -0.137, "mean_absolute_difference_as_percent_of_the_mean_size": 9.7, "mean_absolute_difference_in_changes_between_members_as_percent_of_their_mean_size": 12.2}}}, {"quantity": "the peak of the total cross section for ionisation by electrons, in Å²", "methods_and_checks": ["The binary-encounter-Bethe (BEB) model, on PySCF's Hartree–Fock orbitals with its threshold moved to DFT's ionisation energy, or on G₀W₀'s levels from ωB97X-D3(BJ). Both have core potentials beyond Ne. On 1 measured peak cross section of a transition metal's compound, BEB on Hartree–Fock's levels is off by 0.30 Å² (2.0%), but that is too few to judge."], "members": [{"member": "RhH3", "BEB on Hartree–Fock's levels": 7.76, "BEB on G₀W₀'s levels": 8.48}, {"member": "RhH(OAc)2", "BEB on Hartree–Fock's levels": 18.4, "BEB on G₀W₀'s levels": 22.4}, {"member": "Rh(OAc)3", "BEB on Hartree–Fock's levels": 24.2, "BEB on G₀W₀'s levels": 29.8}], "agreement": {"BEB on G₀W₀'s levels against BEB on Hartree–Fock's levels": {"on_each_member's_sign": {"agree": 3, "disagree": 0}, "on_each_pair's_order": {"agree": 3, "disagree": 0}, "mean_difference": 3.44, "mean_absolute_difference_as_percent_of_the_mean_size": 20.5, "mean_absolute_difference_in_changes_between_members_as_percent_of_their_mean_size": 29.7}}}, {"quantity": "the mean static electronic polarisability, in Å³", "methods_and_checks": ["ωB97M-V without its VV10 term, in PySCF, with all electrons in x2c-TZVPPall and diffuse functions. The polarisability is the electronic part alone, from the dipole in small static fields. The check that follows covers only the members that are marked as within it. On 16 measured polarisabilities (of hydrides, halides, three metallocenes and OsO4), ωB97M-V is off by a mean of 0.31 Å³ (3.6%), which passes the limit of 6% that was set beforehand, as do its trends."], "members": [{"member": "RhH3", "ωB97M-V": 5.37}, {"member": "RhH(OAc)2", "ωB97M-V": 14.3}, {"member": "Rh(OAc)3", "ωB97M-V": 19.0}]}]}